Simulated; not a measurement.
{"formula": "BaGe7P12", "space_group": "R-3", "property": "orbital make-up of the electronic states", "method": {"name": "r²SCAN, with Löwdin's projections of the states", "program": "our DFT code", "known_error": "In our tests on 61 crystals, our DFT code and VASP agreed within 0.05 eV on a centre and 1 point on a share nine times in ten, but another choice of orbitals often changes a share by 10 to 60% of itself, and typically moves a centre by 0.1 eV, or by 0.3 for an early metal's d and 0.7 for a metal's p."}, "notes": ["Our DFT code projects the states on free atoms' orbitals, made orthogonal by Löwdin's method, and our own script averages over energy, so counts and shares are approximate.", "A shell's centre is the mean energy of the middle 80% of its filled states, over all its element's atoms, and its marks are the means around their 10% and 90% points. Its count includes its share of the bonds, so a formally empty shell has one too.", "Energies are from the valence-band top, and states are counted down to −17 eV. A shell may have gaps between its marks, so its centre is a mean and needn't be a level. Weight in a distant band can pull a mark far out, and the centre too.", "The shares of the highest filled and the lowest empty state are means over any states that are degenerate with them. Those within 0.3 eV can differ, since a flatter band nearby can outweigh that state.", "The rest of the states lies in shells that aren't named, such as most elements' outer s, or in no orbital, as between the atoms. Most metals' empty p shells aren't projected on, so their neighbours' counts and shares take in part of that weight.", "The empty d shell of Ba is projected on for the shares, and not for the counts.", "The d shell of Ba is wide enough to take in part of the neighbours' states, so its weight in the filled states can be too high.", "These states are calculated without spin–orbit coupling, which would split Ba 5p.", "The remaining notes are on the crystal's structure and ground state.", "The gap in r²SCAN is typically 20 to 30% too narrow, by our tests."], "structure": {"cell": {"a": 12.728, "c": 9.342}, "sites": [["Ba", "3a", 0, 0, 0], ["Ge", "3b", 0, 0, 0.5], ["Ge", "18f", 0.0296, 0.4284, 0.0463], ["P", "18f", 0.0047, 0.5701, 0.7061], ["P", "18f", 0.067, 0.8945, 0.6816]], "relaxed_in": "r²SCAN", "starting_structure": "a calculated one from the Open Quantum Materials Database"}, "values": {"filled_shells": {"Ba 5p": {"electrons_per_atom": 6.0, "centre_eV": -13.51, "lower_mark_eV": -13.7, "upper_mark_eV": -13.3}, "Ge 4s": {"electrons_per_atom": 1.3, "centre_eV": -9.38, "lower_mark_eV": -13.5, "upper_mark_eV": -4.4}, "Ge 4p": {"electrons_per_atom": 2.5, "centre_eV": -4.77, "lower_mark_eV": null, "upper_mark_eV": -1.4}, "P 3p": {"electrons_per_atom": 3.6, "centre_eV": -3.47, "lower_mark_eV": -8.7, "upper_mark_eV": -0.9}}, "shares_within_0.3_eV_of_the_valence_band_top_percent": {"P 3p": 78, "Ge 4p": 12, "Ba 5d": 2, "Ge 4s": 1, "the rest": 7}, "shares_within_0.3_eV_of_the_conduction_band_bottom_percent": {"P 3p": 49, "Ge 4s": 25, "Ge 4p": 9, "Ba 5d": 3, "the rest": 14}, "shares_of_the_highest_filled_state_percent": {"P 3p": 84, "Ge 4p": 8, "Ge 4s": 1, "the rest": 7}, "shares_of_the_lowest_empty_state_percent": {"P 3p": 48, "Ge 4s": 27, "Ge 4p": 7, "Ba 5d": 5, "the rest": 12}}, "ground_state": {"method": "r²SCAN", "program": "our DFT code", "energy_above_hull_meV_per_atom": 0, "magnetic_order": "none"}, "notes_on_the_results": {"notes": ["Part of Ge 4p lies far down, among the s bands, which pull its lower mark down to −11.4 eV, so that isn't given as a value.", "The highest energy at which Ba 5p holds most of the states is −13.38 eV, with no empty range between that and the next filled states."]}, "run_times": {"this_property": ["Our DFT code, r²SCAN single point with density of states, 2 runs (20 atoms, 4×4×4 k-mesh, 8×8×8 k-mesh for the density of states): 37 to 50 s each on 16 vCPUs (Intel Xeon).", "Of these, the runs added for the analysis of the shells used 13 vCPU-minutes.", "Of these, the runs added for the analysis of the band edges used 9.9 vCPU-minutes."]}}